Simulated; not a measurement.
{"formula": "YSb3Te6", "space_group": "P2_1/m", "property": "relaxed structure and formation energy", "method": {"name": "r²SCAN+rVV10", "program": "dft", "known_error": "On compounds with a large volume per atom in our tests, it missed measured formation enthalpies by 0.06 eV per atom and volumes by 1.7% on average. Its competing phases and elements may have used any of our builds. Put on one zero, their energies agreed within 0.13 meV per atom in nine of ten, but about one magnetic run in fifty ended in another state."}, "notes": ["A learned potential took the relaxation's first steps, and DFT finished it. No distortion of lower symmetry was looked for, except any that an order of spins or orbitals brings, so the crystal may be unstable against one.", "The values with spin–orbit coupling rest on a further run, with no atom moved. All the others leave it out.", "The hull is built from a list of measured and predicted phases of these elements, in the same method. Most of those were relaxed by a learned potential and then loosely by DFT, which in a few left the potential's cell as it was.", "In our tests the cohesive energies of 22 transition metals missed by 0.4 eV per atom on average, and a compound carries its elements' errors in proportion.", "A label such as Sb1 counts that element's sites, in the structure's order.", "The formation energy is relative to hcp Y (ferromagnetic in r²SCAN+rVV10, unlike the real metal; the moments lower that metal by about 40 meV per Y atom), rhombohedral Sb and trigonal Te.", "Our list of phases has no other structure of this formula, so none was compared.", "Without spin–orbit coupling, a narrow gap in r²SCAN+rVV10 of a compound of Sb, Te, Hg or Tl can be too wide as well as too narrow.", "With spin–orbit coupling a gap in r²SCAN+rVV10 is usually too narrow, so it needn't be nearer the real one than the gap without."], "caution": "Some of these results are doubtful; see the notes after them.", "values": {"formation_energy_eV_per_atom": -0.484, "energy_above_hull_meV_per_atom": 33, "cohesive_energy_eV_per_atom": 3.26, "band_gap_eV": 0.47, "gap_is_direct": false, "least_direct_gap_eV": 0.59, "density_g_per_cm3": 6.08, "volume_Å3_per_atom": 33.3, "magnetic_order": "none", "formation_energy_with_spin_orbit_eV_per_atom": -0.475, "band_gap_with_spin_orbit_eV": 0.33, "least_direct_gap_with_spin_orbit_eV": 0.47, "dimensions_of_bonding": 3, "is_polar": false, "nearest_neighbours_Å": {"Sb–Te": 2.86, "Y–Te": 3.14}, "neighbours": {"Y": "8 Te at 3.14 to 3.31 Å", "Sb1 and Sb3": "6 Te at 2.86 to 3.40 Å", "Sb2": "6 Te (3 at 2.87 to 2.88 and 3 at 3.35 to 3.37 Å)", "Te1": "3 Sb (1 at 2.94 and 2 at 2.99 Å)", "Te2": "3 Sb (2 at 2.88 and 1 at 3.40 Å, the nearest two 94° apart) and 1 Y at 3.31 Å", "Te3": "4 Sb (2 at 2.92, 1 at 3.28 and 1 at 3.35 Å, the nearest two 93° apart)", "Te4": "3 Sb (1 at 2.87 and 2 at 3.37 Å), 2 Y at 3.23 Å and 1 Te at 3.36 Å", "Te5": "3 Sb (1 at 2.86 and 2 at 3.31 Å), 2 Y at 3.25 Å and 1 Te at 3.36 Å", "Te6": "3 Y (2 at 3.14 and 1 at 3.22 Å) and 2 Sb at 3.21 Å"}, "lowest_mixture_of_other_formulas": [{"formula": "Sb2Te3", "space_group": "R-3m", "share_of_atoms": 0.75, "formation_energy_eV_per_atom": -0.128, "structure_is_from": "the Materials Project"}, {"formula": "Y2Te3", "space_group": "Fddd", "share_of_atoms": 0.25, "formation_energy_eV_per_atom": -1.685, "structure_is_from": "the Materials Project"}], "energy_above_that_mixture_meV_per_atom": 33}, "structure": {"cell": {"a": 12.932, "b": 4.229, "c": 12.899, "beta": 109.24}, "sites": [["Y", "2e", 0.1919, 0.25, 0.0413], ["Sb", "2e", 0.343, 0.25, 0.4481], ["Sb", "2e", 0.6037, 0.25, 0.1428], ["Sb", "2e", 0.9577, 0.25, 0.6964], ["Te", "2e", 0.1258, 0.25, 0.4742], ["Te", "2e", 0.2359, 0.25, 0.8026], ["Te", "2e", 0.5715, 0.25, 0.3904], ["Te", "2e", 0.6109, 0.25, 0.9227], ["Te", "2e", 0.7641, 0.25, 0.7572], ["Te", "2e", 0.9713, 0.25, 0.1053]], "relaxed_in": "r²SCAN+rVV10", "before_relaxation": {"source": "a calculated one from the Alexandria database", "space_group": "P2_1/m", "cell": {"a": 12.983, "b": 4.282, "c": 13.132, "beta": 108.72}, "sites": [["Y", "2e", 0.1925, 0.25, 0.0387], ["Sb", "2e", 0.3416, 0.25, 0.4392], ["Sb", "2e", 0.6037, 0.25, 0.1476], ["Sb", "2e", 0.959, 0.25, 0.7032], ["Te", "2e", 0.1225, 0.25, 0.4647], ["Te", "2e", 0.2344, 0.25, 0.8039], ["Te", "2e", 0.5796, 0.25, 0.4004], ["Te", "2e", 0.6107, 0.25, 0.9297], ["Te", "2e", 0.7633, 0.25, 0.7638], ["Te", "2e", 0.9717, 0.25, 0.1024]]}}, "notes_on_the_results": {"notes": ["With a gap as narrow as this crystal's, r²SCAN+rVV10 can put the wrong valley lowest, as it does in Ge.", "Through its 8 Te, Y shares faces with 2 Y and 1 Sb, edges with 2 Y and 6 Sb, and corners with 6 Sb. Through its 6 Te, Sb1 shares edges with 1 Y and 6 Sb, and corners with 2 Y and 3 Sb (Sb–Te–Sb 123 to 128°). Through its 6 Te, Sb2 shares edges with 3 Y and 4 Sb, and corners with 2 Y and 5 Sb (Sb–Te–Sb 123 to 133°). Through its 6 Te, Sb3 shares a face with 1 Y, edges with 2 Y and 4 Sb, and corners with 2 Y and 2 Sb (Sb–Te–Sb 133°).", "The strongest bonds, judged by their lengths, form a three-dimensional network, which would be layers without the Sb–Te bonds of 3.35 Å or more.", "No moments survive from a start with parallel spins.", "The band gap is indirect, from the zone-boundary point k = (0, 0, 0.5) to a point near k = (0.51, 0, −0.3). At their nearest, the two edges' k-points lie 0.24 Å⁻¹ apart. The least direct gap lies at a point near k = (0.04, 0, 0.41). Here k is in the reciprocal axes of the conventional cell.", "Spin–orbit coupling changes the gap by at most a third, and on average narrows the direct gaps by under a third of the least one, so the bands are taken not to be inverted by it. Its band edges weren't searched for again with spin–orbit coupling, so its gap with that may be too wide."]}, "run_times": {"relaxation_and_ground_state": ["The learned potential PET-MAD, first guess at the structure, which DFT may not use (20 atoms): 11 s on 4 vCPUs (AMD EPYC).", "r²SCAN+rVV10 single point (20 atoms, 18 k-points, spin-polarised): 16 s on 16 vCPUs (AMD EPYC).", "r²SCAN+rVV10 single point (20 atoms, 96 k-points): 3 s on one H100 GPU.", "r²SCAN+rVV10 single point (20 atoms, 18 k-points): 13 s on 4 vCPUs (Intel Xeon 6975P-C).", "r²SCAN+rVV10 relaxation (20 atoms, 36 k-points, 10 steps): 2.0 min on 16 vCPUs (Intel Xeon).", "r²SCAN+rVV10 relaxation (20 atoms, 56 k-points, 2 steps): 3 s on one H100 GPU.", "r²SCAN+rVV10 single point with band energies, 2 runs (20 atoms, 48 k-points): 27 s (bands at 37 k-points) and 35 s (bands at 82 k-points) on 16 vCPUs (AMD EPYC).", "r²SCAN+rVV10 single point with band energies, 2 runs (20 atoms, 48 k-points): 27 s (bands at 10 k-points) and 86 s (bands at 45 k-points) on 4 vCPUs (Intel Xeon 6975P-C).", "r²SCAN+rVV10+SOC single point with band energies (20 atoms, 18 k-points, bands at 15 k-points): 28 s on 16 vCPUs (AMD EPYC).", "Together these used 69 vCPU-minutes and 6 s of an H100."]}}